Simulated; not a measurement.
{"material": "amorphous Si₇₄Mg₁₉B₇ oxide", "family": "silicate glasses and oxynitrides", "design": {"base": "Si", "second": "Mg", "second_percent": 19, "third": "B", "third_percent": 7, "fourth": null, "fourth_percent": 0, "nitrogen": 0}, "nominal_atomic_percent": {"B": 2.52, "Mg": 6.85, "O": 63.96, "Si": 26.67}, "method": "The learned potential PET-MAD-S 1.6 cooled 6 melts of about 100 atoms (starting temperature 3800 to 4500 K) at 110 to 120 K/ps, with its pressure corrected to DFT's, to 45% of their starting temperature, and then to 300 K in a few ps. r²SCAN+rVV10 then relaxed each glass's atoms and volume at 0 K. Springs kept the hot anions from pairing. So fast a quench leaves more disorder than a real glass has, and the composition may really crystallise or unmix. VASP then calculated the cells in r²SCAN+rVV10 at one k-point, without spin. A cell counts as relaxed if no force is over 0.15 eV/Å. A learned potential proposes how the ions follow a strain or a field, and directions in which it slides are pinned. That can leave one cell's modulus a fifth too high. The moduli are Voigt's averages, an upper bound. Neighbours are counted within 1.32 times the cation's usual distance to its three nearest anions, and their means are over the cations. The mean bond length averages each kind of bond's median. The formation energy is from the elements' crystals and molecules, whose runs had their own cutoff and k-meshes, with no correction. The electrons' responses are plain r²SCAN's. The spectrum is of independent electrons on a finer mesh, with the empty bands raised by HSE06's shift. Tauc's line is fitted where α is 30,000 to 200,000 per cm, and no gap is given where it ends well below the cells' lowest transitions. The index is at 633 nm, from ε∞ in a finite field, with that spectrum's dispersion.", "check_against_measurements": {"summary": "Against measurements on dense films and bulk glasses of oxides and oxynitrides, this method's mean error, and its root-mean-square error in a change, were: density 1% low and 5% (45 cases); Young's modulus 18% low and 21% (29 cases); index 1% high and 3% (34 cases); dielectric constant κ 3% low and 37% (76 cases); Tauc gap 13% low and 23% (31 cases, and 1 with no value). Over amorphous materials of all sorts, they were 1% high and 2% for 50 bond lengths, and 1% high and 13% for 53 coordination numbers. No formation energy or thermal conductivity was compared.", "properties": {"density": {"bar": "met", "least_change_taken_as_resolved": "12%"}, "Young's modulus": {"bar": "missed, with an error in a change of 21% (23% among films), against a bar of 11% and 64% for predicting no change", "least_change_taken_as_resolved": "26%"}, "refractive index": {"bar": "missed, with an error in a change of 4.1% among films, against a bar of 3.5% and 19% for predicting no change", "least_change_taken_as_resolved": "7%"}, "dielectric constant κ": {"bar": "missed, with an error in a change of 37% (45% among films), against a bar of 15% and 90% for predicting no change", "least_change_taken_as_resolved": "57%"}, "Tauc gap": {"bar": "missed, with an error in a change of 23%, against a bar of 9% and 39% for predicting no change", "least_change_taken_as_resolved": "26%"}, "mean bond length": {"bar": "missed, with an error in a change of 2.7% among films, against a bar of 2% and 22% for predicting no change", "least_change_taken_as_resolved": "4%"}, "mean coordination number": {"bar": "missed, with an error in a change of 13% (15% among films), against a bar of 10% and 69% for predicting no change", "least_change_taken_as_resolved": "17%"}}}, "density_g_per_cm3": {"mean": 2.295, "standard_error": 0.035, "cells": 6}, "youngs_modulus_gpa": {"mean": 66.357, "standard_error": 3.894, "cells": 6}, "refractive_index": {"mean": 1.484, "standard_error": 0.005, "cells": 4}, "static_dielectric_constant": {"mean": 4.521, "standard_error": 0.061, "cells": 4}, "tauc_gap_ev": {"mean": 6.679, "standard_error": 0.057, "cells": 4}, "mean_coordination": {"mean": 4.023, "standard_error": 0.03, "cells": 6}, "mean_bond_length_angstrom": {"mean": 1.691, "standard_error": 0.005, "cells": 6}, "formation_energy_ev_per_atom": {"mean": -2.925, "standard_error": 0.009, "cells": 6}, "reuss_lower_bound_on_youngs_modulus_gpa": 57.931, "neighbours": {"B": {"O": {"number": 3.071, "median_distance_angstrom": 1.372}}, "Mg": {"O": {"number": 4.415, "median_distance_angstrom": 2.009}}, "O": {"B": {"number": 0.113, "median_distance_angstrom": 1.372}, "Mg": {"number": 0.474, "median_distance_angstrom": 2.009}, "Si": {"number": 1.678, "median_distance_angstrom": 1.622}}, "Si": {"O": {"number": 4.006, "median_distance_angstrom": 1.622}}}, "spectrum": {"note": "Near and below the gap it includes the defect states that so fast a quench leaves.", "photon_energy_ev": [5.7, 6.2, 6.7, 7.2, 7.7, 8.2, 8.7, 9.2, 9.7], "epsilon_2": [0.004, 0.015, 0.042, 0.09, 0.153, 0.253, 0.393, 0.608, 0.916]}, "notes_on_the_results": {"remarks": ["HSE06's highest filled and lowest empty levels at Γ, which may be a defect's, lie 5.83, 5.66, 5.31, 5.16 eV apart in the cells. It puts the six levels on each side of the gap 1.10 eV further apart, on average, than r²SCAN does.", "Tauc's line is fitted to the cells' mean r²SCAN spectrum of independent electrons, raised by that much, where α is 30,000 to 200,000 cm⁻¹. α first reaches 10,000 cm⁻¹ at 6.75 eV and 100,000 cm⁻¹ at 8.75 eV.", "The cells' own indices are 1.473, 1.491, 1.494, 1.478, and those cells' mean density is 2.262 g/cm³."]}, "run_times": ["melt and quench on the learned potential PET-MAD-S 1.6 (with VASP's single points, to correct its pressure), 6 runs (97 to 100 atoms): 5,205 to 7,462 s each on 4 vCPUs (AMD EPYC).", "r²SCAN+rVV10 relaxation in VASP, 6 runs (97 to 100 atoms): 252 to 436 s each on 16 vCPUs (AMD EPYC, Intel Xeon).", "r²SCAN response to a field in VASP, 4 runs (100 atoms): 1,079 to 1,565 s each on 16 vCPUs (AMD EPYC, Intel Xeon).", "r²SCAN response to a field in VASP (again, by damped steps, as the Born charges had missed their sum rule) (100 atoms): 1,657 s on 16 vCPUs (AMD EPYC).", "r²SCAN+rVV10 force constants in VASP, 4 runs (100 atoms): 484 to 626 s each on 16 vCPUs (AMD EPYC).", "r²SCAN+rVV10 elastic constants in VASP, 6 runs (97 to 100 atoms): 598 to 1,862 s each on 16 vCPUs (AMD EPYC, Intel Xeon).", "HSE06 levels in VASP, 4 runs (100 atoms): 139 to 189 s each on 16 vCPUs (AMD EPYC, Intel Xeon).", "r²SCAN optical spectrum in VASP, 4 runs (100 atoms): 444 to 626 s each on 16 vCPUs (AMD EPYC, Intel Xeon)."]}